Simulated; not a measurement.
{"material": "amorphous Hf₅₀Lu₃₀La₁₂Si₈ oxide", "family": "amorphous high-κ oxides", "design": {"base": "Hf", "second": "Lu", "second_percent": 30, "third": "Si", "third_percent": 8, "fourth": "La", "fourth_percent": 12, "nitrogen": 0}, "nominal_atomic_percent": {"Hf": 17.92, "La": 4.3, "Lu": 10.75, "O": 64.16, "Si": 2.87}, "method": "One cell of this glass, which learned potentials quenched from the melt and DFT then relaxed. One cell's values scatter about the glass's. Springs kept the hot anions from pairing. So fast a quench leaves more disorder than a real glass has, and the composition may really crystallise or unmix. VASP then calculated the cells in r²SCAN+rVV10 at one k-point, without spin. A learned potential proposes how the ions follow a strain or a field, and directions in which it slides are pinned. That can leave one cell's modulus a fifth too high. The moduli are Voigt's averages, an upper bound. Neighbours are counted within 1.32 times the cation's usual distance to its three nearest anions, and their means are over the cations. The mean bond length averages each kind of bond's median. The formation energy is from the elements' crystals and molecules, with no correction. The electrons' responses are plain r²SCAN's. The spectrum is of independent electrons on a finer mesh, with the empty bands raised by HSE06's shift. Tauc's line is fitted where α is 30,000 to 200,000 per cm, and no gap is given where it ends well below the cells' lowest transitions. The index is at 633 nm, from ε∞ in a finite field, with that spectrum's dispersion.", "check_against_measurements": {"summary": "Against measurements on dense films and bulk glasses of oxides and oxynitrides, this method's mean error, and its root-mean-square error in a change, were: density 1% low and 5% (45 cases); Young's modulus 18% low and 21% (29 cases); index 1% high and 3% (34 cases); dielectric constant κ 3% low and 37% (76 cases); Tauc gap 13% low and 23% (31 cases, and 1 with no value). Over amorphous materials of all sorts, they were 1% high and 2% for 50 bond lengths, and 1% high and 13% for 53 coordination numbers. No formation energy or thermal conductivity was compared.", "properties": {"density": {"bar": "met", "least_change_taken_as_resolved": "12%"}, "Young's modulus": {"bar": "missed, with an error in a change of 21% (23% among films), against a bar of 11% and 64% for predicting no change", "least_change_taken_as_resolved": "26%"}, "refractive index": {"bar": "missed, with an error in a change of 4.1% among films, against a bar of 3.5% and 19% for predicting no change", "least_change_taken_as_resolved": "7%"}, "dielectric constant κ": {"bar": "missed, with an error in a change of 37% (45% among films), against a bar of 15% and 90% for predicting no change", "least_change_taken_as_resolved": "57%"}, "Tauc gap": {"bar": "missed, with an error in a change of 23%, against a bar of 9% and 39% for predicting no change", "least_change_taken_as_resolved": "26%"}, "mean bond length": {"bar": "missed, with an error in a change of 2.7% among films, against a bar of 2% and 22% for predicting no change", "least_change_taken_as_resolved": "4%"}, "mean coordination number": {"bar": "missed, with an error in a change of 13% (15% among films), against a bar of 10% and 69% for predicting no change", "least_change_taken_as_resolved": "17%"}}}, "atoms_in_the_cell": {"Hf": 18, "La": 4, "Lu": 10, "O": 63, "Si": 3}, "density_g_per_cm3": 8.667, "youngs_modulus_gpa": 151.067, "mean_coordination": 6.257, "mean_bond_length_angstrom": 2.186, "formation_energy_ev_per_atom": -3.73, "static_dielectric_constant": 16.846, "refractive_index": 2.026, "tauc_gap_ev": 5.562, "bulk_modulus_gpa": 137.528, "shear_modulus_gpa": 57.356, "electronic_dielectric_constant": 3.998, "hse06_gap_between_levels_at_gamma_ev": 5.322, "failures": [], "structure_from_the_learned_potential": {"cubic_cell_side_angstrom": 10.854, "positions_angstrom": {"Hf": [[3.563, 10.004, 3.377], [5.226, 4.546, 7.535], [5.027, 7.655, 5.215], [7.04, 4.619, 10.403], [8.904, 1.932, 4.482], [9.8, 6.024, 4.595], [6.055, 2.19, 1.834], [0.725, 5.433, 1.877], [9.032, 7.491, 1.69], [1.632, 0.82, 5.434], [6.637, 9.748, 2.108], [1.321, 7.881, 4.253], [0.798, 0.78, 9.496], [3.837, 10.069, 8.14], [9.24, 0.515, 7.343], [10.619, 5.775, 9.45], [8.935, 4.119, 7.101], [3.626, 0.343, 0.498]], "La": [[3.393, 4.044, 4.556], [6.972, 5.068, 3.017], [3.48, 4.067, 10.584], [1.607, 8.206, 0.02]], "Lu": [[10.778, 10.186, 2.21], [8.625, 9.355, 9.773], [5.483, 7.91, 10.263], [2.945, 6.917, 7.662], [6.252, 1.294, 9.436], [9.245, 2.118, 1.22], [5.544, 1.299, 5.539], [7.591, 6.956, 7.8], [8.095, 9.023, 4.88], [10.616, 8.219, 7.237]], "O": [[2.191, 0.008, 7.192], [3.69, 0.465, 4.871], [7.509, 0.533, 4.821], [6.85, 7.61, 5.922], [5.236, 0.558, 7.58], [0.941, 5.804, 4.098], [5.778, 3.395, 9.077], [2.298, 1.896, 0.927], [7.302, 0.596, 1.336], [7.709, 5.955, 0.919], [6.102, 6.009, 9.122], [8.155, 0.485, 9.018], [9.333, 4.006, 5.038], [1.579, 7.638, 6.221], [7.138, 4.878, 6.851], [8.168, 7.006, 3.68], [8.268, 2.228, 6.667], [10.423, 0.876, 5.591], [0.088, 7.96, 2.586], [10.054, 9.045, 0.518], [8.782, 4.744, 9.142], [9.68, 5.468, 2.598], [3.552, 8.226, 9.256], [4.243, 8.627, 6.779], [8.818, 9.492, 6.845], [2.326, 10.061, 1.7], [5.818, 9.266, 3.996], [4.967, 10.356, 10.06], [1.333, 5.078, 10.697], [0.295, 4.423, 7.867], [4.812, 1.939, 0.188], [1.755, 2.77, 6.307], [2.399, 6.938, 2.064], [1.443, 10.03, 4.119], [1.836, 2.063, 3.639], [6.848, 8.603, 8.855], [2.384, 10.49, 9.86], [4.353, 6.284, 0.535], [10.65, 1.965, 8.054], [5.221, 2.758, 3.605], [4.636, 8.522, 1.695], [4.828, 6.287, 3.28], [3.475, 4.999, 8.441], [1.061, 7.169, 8.786], [1.966, 2.519, 9.044], [0.188, 3.34, 1.803], [10.446, 6.538, 0.465], [9.871, 1.07, 2.989], [2.493, 4.148, 2.242], [4.873, 0.277, 2.195], [10.205, 8.052, 5.056], [8.535, 9.39, 2.775], [9.388, 7.466, 8.942], [4.757, 3.144, 6.23], [7.86, 2.831, 2.87], [5.796, 4.13, 1.199], [10.638, 0.791, 0.298], [3.33, 8.219, 4.158], [7.619, 2.74, 0.009], [9.478, 6.128, 6.661], [7.308, 8.534, 0.676], [10.597, 10.169, 8.573], [4.335, 5.917, 6.059]], "Si": [[1.659, 2.712, 2.172], [1.095, 3.013, 7.769], [4.061, 6.963, 1.975]]}}, "structure_relaxed_by_dft": {"cubic_cell_side_angstrom": 10.819, "positions_angstrom": {"Hf": [[3.573, 9.977, 3.381], [5.193, 4.54, 7.521], [4.982, 7.629, 5.187], [6.99, 4.626, 10.378], [8.885, 1.931, 4.462], [9.785, 5.989, 4.576], [6.037, 2.18, 1.851], [0.737, 5.39, 1.867], [9.017, 7.468, 1.679], [1.641, 0.826, 5.427], [6.63, 9.724, 2.091], [1.299, 7.886, 4.255], [0.806, 0.786, 9.421], [3.843, 10.06, 8.119], [9.195, 0.518, 7.299], [10.566, 5.721, 9.451], [8.907, 4.093, 7.085], [3.615, 0.334, 0.506]], "La": [[3.363, 4.038, 4.562], [6.949, 5.053, 3.02], [3.454, 4.022, 10.552], [1.565, 8.21, 0.019]], "Lu": [[10.756, 10.168, 2.207], [8.594, 9.344, 9.734], [5.454, 7.905, 10.232], [2.925, 6.897, 7.655], [6.258, 1.317, 9.441], [9.227, 2.109, 1.198], [5.561, 1.316, 5.539], [7.551, 6.945, 7.765], [8.061, 8.989, 4.859], [10.57, 8.171, 7.236]], "O": [[2.179, 0.044, 7.203], [3.694, 0.458, 4.89], [7.508, 0.497, 4.77], [6.81, 7.545, 5.86], [5.237, 0.589, 7.578], [0.963, 5.795, 4.097], [5.722, 3.409, 9.081], [2.275, 1.871, 0.916], [7.293, 0.599, 1.299], [7.709, 5.944, 0.911], [6.062, 6.008, 9.079], [8.174, 0.534, 9.008], [9.317, 3.982, 5.023], [1.573, 7.635, 6.216], [7.107, 4.849, 6.835], [8.159, 6.987, 3.649], [8.183, 2.212, 6.614], [10.396, 0.878, 5.58], [0.087, 7.943, 2.597], [10.035, 9.017, 0.503], [8.741, 4.699, 9.122], [9.663, 5.443, 2.582], [3.525, 8.227, 9.234], [4.217, 8.626, 6.738], [8.75, 9.447, 6.852], [2.328, 10.017, 1.703], [5.768, 9.234, 3.969], [4.974, 10.325, 10.044], [1.238, 4.899, 10.665], [0.302, 4.442, 7.826], [4.787, 1.941, 0.21], [1.741, 2.791, 6.253], [2.388, 6.88, 1.979], [1.44, 10.012, 4.121], [1.863, 2.025, 3.636], [6.795, 8.624, 8.79], [2.395, 10.479, 9.814], [4.377, 6.225, 0.509], [10.597, 2.001, 8.005], [5.237, 2.765, 3.631], [4.628, 8.478, 1.672], [4.799, 6.245, 3.262], [3.429, 4.97, 8.42], [1.056, 7.108, 8.793], [1.987, 2.502, 8.98], [0.187, 3.309, 1.86], [10.48, 6.545, 0.481], [9.854, 1.073, 2.978], [2.511, 4.114, 2.236], [4.871, 0.284, 2.199], [10.156, 8.032, 5.045], [8.525, 9.372, 2.75], [9.336, 7.423, 8.954], [4.714, 3.137, 6.236], [7.84, 2.825, 2.862], [5.788, 4.114, 1.213], [10.628, 0.78, 0.275], [3.304, 8.165, 4.102], [7.586, 2.749, 0.0], [9.439, 6.103, 6.642], [7.295, 8.51, 0.656], [10.576, 10.135, 8.508], [4.301, 5.894, 6.046]], "Si": [[1.665, 2.682, 2.176], [1.098, 3.034, 7.725], [4.049, 6.918, 1.94]]}}, "run_times": ["melt and quench on the learned potential PET-MAD-S 1.6 (with VASP's single points, to correct its pressure), 6 runs (98 to 103 atoms): 8,924 to 11,281 s each on 4 vCPUs (AMD EPYC).", "r²SCAN+rVV10 relaxation in VASP, 6 runs (98 to 103 atoms): 1,290 to 4,189 s each on 16 vCPUs (AMD EPYC).", "r²SCAN response to a field in VASP, 4 runs (98 to 103 atoms): 3,430 to 5,725 s each on 16 vCPUs (AMD EPYC).", "r²SCAN+rVV10 force constants in VASP, 4 runs (98 to 103 atoms): 1,913 to 2,663 s each on 16 vCPUs (AMD EPYC).", "r²SCAN+rVV10 elastic constants in VASP, 6 runs (98 to 103 atoms): 1,036 to 13,062 s each on 16 vCPUs (AMD EPYC, Intel Xeon).", "HSE06 levels in VASP, 4 runs (98 to 103 atoms): 475 to 614 s each on 16 vCPUs (AMD EPYC).", "r²SCAN optical spectrum in VASP, 4 runs (98 to 103 atoms): 771 to 1,232 s each on 16 vCPUs (AMD EPYC, Intel Xeon)."]}